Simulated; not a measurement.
{"step": "Ta(HF)(NH)* → Ta(NH)* + HF*", "face": "ε-TaN(10-11)", "about": "Part of a network of reactions for the thermal atomic layer deposition of TaN on itself. The slab was cut from the crystal at rev-vdW-DF2's lattice (a = 5.210, c = 2.913 Å), and is 9.2 Å thick, with its lowest 58% of atoms held and N outermost. In rev-vdW-DF2 it had the lowest surface energy of 12 endings with the film's own formula, of 4 low-index faces that aren't polar, each in its smallest cell. In rev-vdW-DF2's tests of this slab with Cl, CO and an adatom, a finer k-mesh than the energies' moved an energy of adsorption by up to 0.02 eV (0.7%), a wider cell (where the site was the same) by 0.006 eV (0.3%), and more held layers by 0.03 eV (1.1%), where the percentages are of those energies' mean size. Vibrations are taken on a rigid slab, so by the reduced mass the stretch of a bond to one of its N, other than H's, can be a quarter or more too low. The film is taken to be this form of the crystal, though it may grow in another, or be amorphous.", "method": "Plane-wave PAW DFT in our DFT code. rev-vdW-DF2 made the structures and vibrations, from starts that learned potentials proposed, and r²SCAN+rVV10, optB88-vdW and RPBE are single points on those structures. optB88-vdW is close kin to rev-vdW-DF2, so their agreement shows little, and RPBE has no dispersion, so it binds large fragments too weakly. A star marks what is adsorbed. Each fragment is alone in its cell on a clean face, where a film that grows is crowded and rough. Energies are electronic, with no zero-point energy unless they say so. The slab is Ta48N48, with its lowest 56 atoms held, in a cell of 1.12 nm² by 25 Å, with a dipole correction. Its k-mesh is 2×2 shifted for structures and 3×3 shifted for energies, which are extrapolated from a Gaussian smearing of 0.2 eV. Each energy had a search for lower electronic states. rev-vdW-DF2's also tested for a magnet, and the other methods have spin only where it found one. Wavenumbers are with the slab held still, so by the reduced mass the stretch of a bond to one of its atoms is too low, by up to about half where that atom is much the lighter. Reactants and products are each at their lowest found, and apart, from runs that aren't among those timed here. Atoms count as bonded within 1.22 times the sum of their covalent radii plus 0.1 Å, and hollows of different stacking aren't told apart.", "search": "The learned potential PET-MAD began 18 scans and 40 guesses with the bonds half made, and refined the lowest, which it also tried at 24 other places. Another learned potential climbed from 32 copies of the lowest tops. A second search began from a low pose of Ta(HF)(NH)* that DFT had relaxed. DFT tried 4 of the lowest paths, and a lower one may exist. Moves between sites and conformers are taken to be faster than the step. One calculator jumped between all these structures, which is the likely cause of any warning on its trajectory's energy.", "known_errors": ["Against 15 barriers of small molecules on Ru, Rh, Ir and NiAl, derived from measurements (three are those of functionals that match molecular beams, one of them RPBE), the mean absolute error was 0.41 eV (46% of the mean size) in rev-vdW-DF2, 0.50 (55%) in r²SCAN+rVV10, 0.35 (39%) in optB88-vdW and 0.16 (18%) in RPBE. On average rev-vdW-DF2 put the 7 from the gas 0.56 eV (77%) too low, the 5 splittings on the surface 0.29 eV (31%) too low and the 3 recombinations 0.28 eV (22%) too high. In rev-vdW-DF2, 29 differences between them of over 0.2 eV (0.87 on average) were 58% off, and 86% had the right sign. So rev-vdW-DF2 missed our pass mark (0.2 eV and 25%, with differences under 50% off and 85% right in sign). RPBE met it. Trends between faces are barely tested. No measured case had a halogen, a precursor or a large ligand, or was on Mo or a silicide.", "In all 26 whole reactions that were checked against tabulated enthalpies (of metal halides, carbonyls and RuO₄), all four methods put the way from the gaseous precursor to the film too far uphill, by a mean 1.6 to 1.9 eV a molecule (47% to 57% of the mean size). Their spread doesn't show this error, and how it's shared among the steps is unknown.", "A random 162 steps were searched again on PET-MAD alone, about three times as hard and from another seed. In rev-vdW-DF2 its top was over 0.1 eV lower (about 14% of a typical barrier) in 24, and that much higher in 11. Only 10 of the lower ones were converged saddles that lead to the products, and those were at most 0.5 eV lower.", "As a test of the program alone, VASP made r²SCAN+rVV10 single points on the same structures for 1099 steps of smaller fragments without spin. Its barriers differed from our DFT code's by a mean 0.004 eV (0.6% of their mean size), and by at most 0.03."], "outcome": "The top is a saddle that was converged on DFT's forces, with a negative curvature along its mode. DFT relaxations from its two sides gave the structures before and after it. Those could stop at 0.05 eV/Å, so either may be a shelf and no true minimum.", "top_above_the_reactants_eV": {"rev-vdW-DF2": 0.1, "r²SCAN+rVV10": 0.18, "optB88-vdW": 0.09, "RPBE": -0.03, "range": "0.21 eV, of values near zero (0.09 eV without RPBE)"}, "rates": {"about": "By transition-state theory, at kT/h over the highest in free energy of the top and the two sides, with no tunnelling, diffusion or count of equivalent paths. Where two fragments meet, a constant is per site, and is to be multiplied by both coverages. The adsorbate's atoms vibrate harmonically on a rigid slab, with imaginary modes and those under 50 cm⁻¹ raised to that, which understates the entropy of what is loosely bound.", "°C": [200, 300, 400], "forward": {"rev-vdW-DF2_zero_point_change_to_the_top_eV": 0.01, "rev-vdW-DF2_prefactor_over_the_top_at_300_°C_per_s": "4.3e+12", "log10_rate_constant_per_s": {"rev-vdW-DF2": [11.4, 11.6, 11.8], "r²SCAN+rVV10": [10.5, 10.9, 11.2], "optB88-vdW": [11.5, 11.7, 11.9], "RPBE": [12.7, 12.7, 12.7], "range": [2.2, 1.8, 1.5], "range_without_RPBE": [1.0, 0.8, 0.7]}}}, "in_rev-vdW-DF2": {"apart": {"Ta(HF)(NH)*": "Ta to 1 N and 4 Ta; N to 2 Ta", "Ta(NH)*": "Ta to 1 N and 4 Ta; N to 2 Ta"}, "along_the_path": {"before": {"eV_against_the_top_on_the_structures_mesh": -0.09, "parting_Ta1–F2_Å": 2.63, "bonded": "Ta to 1 N and 4 Ta; N to 2 Ta"}, "top": {"eV_against_the_top_on_the_structures_mesh": 0.0, "parting_Ta1–F2_Å": 4.63, "bonded": "Ta to 1 N and 4 Ta; N to 2 Ta"}, "after": {"eV_against_the_top_on_the_structures_mesh": -1.88, "parting_Ta1–F2_Å": 5.84, "bonded": "Ta to 1 N and 4 Ta; F to 2 Ta; H to 1 N; N to 2 Ta"}}, "at_the_top": {"bonds_to_the_slab_Å": {"Ta1–N(s)": [2.01], "Ta1–Ta(s)": [2.68, 2.82, 3.23, 3.3], "N4–Ta(s)": [2.14, 2.33]}, "own_bonds_Å": {"F2–H3": 0.97, "Ta1–N4": 2.03, "N4–H5": 1.03}, "bader_charge_e": -0.32, "bader_charges_e": {"Ta1": 0.86, "F2": -0.77, "H3": 0.67, "N4": -1.48, "H5": 0.38}, "work_function_eV": {"clean": 4.28, "with_it": 4.3}, "d_band_centre_of_the_bonded_atoms_when_clean_eV": 0.9, "largest_move_of_a_slab_atom_Å": 0.23, "wavenumbers_cm-1": "25i 28 97 123 176 179 267 467 521 676 749 759 770 3101 3318", "structure_Å": "Ta1 0.00 0.00 1.20; F2 1.96 3.96 2.58; H3 1.67 3.99 1.65; N4 -1.38 1.47 0.91; H5 -2.05 1.77 1.63; Ta(s) 0.89 0.34 -1.31; Ta(s) -2.56 0.32 -0.74; Ta(s) -0.45 2.81 -0.47; Ta(s) -0.51 -2.18 -0.52; N(s) 1.28 -1.19 0.20"}}, "notes": ["HF* has no energy, as it relaxed to F* + H*.", "Past the top further bonds part, to give Ta(NH)* + F* + H*, so the path doesn't end at the equation's products, and any backward rate follows only from detailed balance."], "doubts": ["Some of these results are doubtful; see the notes after them."], "notes_on_the_results": {"doubts": ["No minimum was found for HF on this face, so the barrier leaves out the products. With HF as a gas they lie 0.63 eV above the reactants in rev-vdW-DF2, and 0.53 eV above this top, so freeing it takes at least that much more."]}, "run_times": ["a search for a fragment's poses with the learned potential PET-MAD (101 atoms): 750 s on 16 vCPUs (AMD EPYC).", "a search for a step's saddles with the learned potential PET-MAD, 2 runs (101 atoms): 1,460 to 2,794 s each on 16 vCPUs (Intel Xeon).", "rev-vdW-DF2 search for a saddle and its ends in our DFT code, with the learned potential PET-MAD choosing the steps, 3 runs (101 atoms): 2,381 to 7,303 s each on 16 vCPUs (AMD EPYC, Intel Xeon).", "rev-vdW-DF2 relaxation of a slab in our DFT code (96 atoms): 72 s on 16 vCPUs (AMD EPYC).", "rev-vdW-DF2 single point on a slab in our DFT code, with a search for lower electronic states, 3 runs (96 to 101 atoms): 51 to 1,028 s each on 16 vCPUs (Intel Xeon).", "r²SCAN+rVV10 single point on a slab in our DFT code, with a search for lower electronic states, 2 runs (96 to 101 atoms): 504 to 514 s each on 16 vCPUs (Intel Xeon).", "optB88-vdW single point on a slab in our DFT code, with a search for lower electronic states, 2 runs (96 to 101 atoms): 78 to 139 s each on 16 vCPUs (AMD EPYC, Intel Xeon).", "RPBE single point on a slab in our DFT code, with a search for lower electronic states, 2 runs (96 to 101 atoms): 88 to 153 s each on 16 vCPUs (AMD EPYC, Intel Xeon).", "searches for saddles and their ends with a learned potential, and not DFT (101 atoms): 41 s on one shared H100.", "rev-vdW-DF2 force constants of an adsorbate by finite differences in our DFT code (101 atoms): 1,749 s on 16 vCPUs (Intel Xeon)."]}